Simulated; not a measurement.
{"material": "amorphous Dy₀.₆Al₀.₄O₁.₅ on InP", "family": "amorphous insulators on silicon, germanium and other cubic channels", "design": {"channel": "InP", "host": "Dy", "guest": "Al", "share": 0.4, "nitrogen": 0}, "what": "one periodic stack of amorphous Dy₀.₆Al₀.₄O₁.₅ and InP(001), with two interfaces", "formula": "Al24Dy36In48O102P40", "method": "A stack is periodic, with two abrupt interfaces on InP(001), and has no native oxide, interlayer, hydrogen or fixed charge. Both of the channel's faces end in In. The insulator has just enough extra anions to take the electrons of the faces' cut bonds. The insulator was melted and quenched between the faces by the learned potential PET-MAD, with every mass set to 25 u, under restraints that keep the channel whole, its back bonds free of anions, the anions apart and the film unpolarised. Then r²SCAN relaxed it for up to about eight steps at one k-point, with the channel's inner planes held, and lined up the two sides by the potentials at their atoms. The insulator's edges are medians over 6 cells of the glass alone, which PET-MAD quenched and r²SCAN relaxed. They are from PBE0 with 1/ε∞ of exact exchange, in one snapshot of PET-MAD's zero-point and 300 K vibrations. The channel's edges are HSE06's at r²SCAN's lattice, with the valence edge raised as spin–orbit coupling raises r²SCAN's. The code is our DFT code, but for the channel's lattice and spin–orbit shift and the glass's ε∞, which are VASP's.", "check_against_measurements": {"summary": "This method failed its check, against internal photoemission from one group on 12 channels and photoemission from seven groups on silicon. Between channels, a change in the insulator's conduction edge over the channel's valence edge was 0.68 eV off (root mean square), where 0.5 was allowed and predicting no change gives 0.70. A change of insulator was 0.69 eV off for electrons, against 0.64, and 0.87 for holes, against 0.92. Without silica, both were about twice as far off as predicting no change. Against internal photoemission, the conduction edges of insulators other than silica lay 0.5 eV too low on silicon, on average, and 0.5 eV too high on germanium. Barriers for holes were 0.7 eV too high on average, and Al₂O₃'s and HfO₂'s on silicon 0.9 to 2.3 eV too high. Nine of the alloy channels weren't compared, SiGe among them. The channel's gap, which the barrier for electrons subtracts, is unchecked, as are the density, the permittivity and the bonds.", "properties": {}}, "known_limit": "Where our DFT code holds a lanthanide's 4f shell in the core, it uses pslibrary's PAW files with an added f projector. That projector was set by agreement with VASP, so a repeat in VASP isn't wholly independent.", "caveats": ["The potential feels no long-range field, and it sets where the ions near the interface end up, and so the interface's dipole. Melting eight pairs again in r²SCAN moved their mean barriers by up to 0.7 eV, and the standard errors leave that out.", "A stack has a gap if r²SCAN gives it over 0.3 eV at its one k-point. The others are averaged in, and the mean is unsound if they are the majority.", "The learned potential treated Dy as Y. DFT has Dy with its 4f shell in the core, so the edges leave out any 4f levels.", "By our own rule, a cell is partly crystallised if its cations' strongest Bragg peak is over half a perfect crystal's. Glassy ones have 0.15 to 0.4 of it, and some lie between.", "The hybrid's gaps of these glasses can miss those of real films by about 2 eV either way. Silica's is 9.9 eV against a measured 8.9 (Afanas'ev and Stesmans, 2000)."], "this_stack": {"electron_barrier_ev": 3.123, "hole_barrier_ev": 1.805, "r2scan_gap_at_one_k_point_ev": 1.564}, "mean_of_all_stacks": {"electron_barrier_ev": 2.722, "hole_barrier_ev": 2.208, "percent_with_a_gap": 100.0}, "partly_crystallised": false, "strongest_bragg_peak_of_the_cations": 0.137, "mean_atom_of_the_channel_faces": {"bonds_to_insulator_anions": 2.312, "bonds_to_insulator_cations": 0.188, "bonds_along_the_face": 0.0, "share_with_under_four_bonds": 0.125}, "largest_force_left_ev_angstrom": 0.308, "quench_ps": 13.8, "structure_from_learned_potential": {"lattice_angstrom": [[11.81, 0.0, 0.0], [0.0, 11.81, 0.0], [0.0, 0.0, 33.021]], "sites_fractional": [["In", 0.993, 0.9808, 0.4447], ["In", 0.289, 0.2803, 0.4447], ["In", 0.9737, 0.4805, 0.4494], ["In", 0.2877, 0.7562, 0.4488], ["In", 0.5405, 0.998, 0.462], ["In", 0.7602, 0.2616, 0.4521], ["In", 0.5345, 0.4863, 0.4514], ["In", 0.7498, 0.7689, 0.4495], ["P", 0.1308, 0.3861, 0.4057], ["P", 0.3881, 0.122, 0.4062], ["P", 0.1396, 0.8692, 0.4061], ["P", 0.3939, 0.617, 0.4055], ["P", 0.6363, 0.367, 0.3985], ["P", 0.8794, 0.1244, 0.4044], ["P", 0.6278, 0.8864, 0.4014], ["P", 0.8699, 0.6271, 0.4056], ["In", 0.0058, 0.2531, 0.3595], ["In", 0.2569, 0.0086, 0.3592], ["In", 0.0024, 0.7489, 0.3592], ["In", 0.2553, 0.5066, 0.3586], ["In", 0.4988, 0.247, 0.3574], ["In", 0.7549, 0.0062, 0.357], ["In", 0.5031, 0.7532, 0.3584], ["In", 0.7518, 0.5027, 0.3566], ["P", 0.125, 0.125, 0.3129], ["P", 0.375, 0.375, 0.3129], ["P", 0.125, 0.625, 0.3129], ["P", 0.375, 0.875, 0.3129], ["P", 0.625, 0.125, 0.3129], ["P", 0.875, 0.375, 0.3129], ["P", 0.625, 0.625, 0.3129], ["P", 0.875, 0.875, 0.3129], ["In", 0.0, 0.0, 0.2682], ["In", 0.25, 0.25, 0.2682], ["In", 0.0, 0.5, 0.2682], ["In", 0.25, 0.75, 0.2682], ["In", 0.5, 0.0, 0.2682], ["In", 0.75, 0.25, 0.2682], ["In", 0.5, 0.5, 0.2682], ["In", 0.75, 0.75, 0.2682], ["P", 0.125, 0.375, 0.2235], ["P", 0.375, 0.125, 0.2235], ["P", 0.125, 0.875, 0.2235], ["P", 0.375, 0.625, 0.2235], ["P", 0.625, 0.375, 0.2235], ["P", 0.875, 0.125, 0.2235], ["P", 0.625, 0.875, 0.2235], ["P", 0.875, 0.625, 0.2235], ["In", 0.0, 0.25, 0.1788], ["In", 0.25, 0.0, 0.1788], ["In", 0.0, 0.75, 0.1788], ["In", 0.25, 0.5, 0.1788], ["In", 0.5, 0.25, 0.1788], ["In", 0.75, 0.0, 0.1788], ["In", 0.5, 0.75, 0.1788], ["In", 0.75, 0.5, 0.1788], ["P", 0.125, 0.125, 0.1341], ["P", 0.375, 0.375, 0.1341], ["P", 0.125, 0.625, 0.1341], ["P", 0.375, 0.875, 0.1341], ["P", 0.625, 0.125, 0.1341], ["P", 0.875, 0.375, 0.1341], ["P", 0.625, 0.625, 0.1341], ["P", 0.875, 0.875, 0.1341], ["In", 0.0029, 0.0001, 0.0865], ["In", 0.2487, 0.2475, 0.0874], ["In", 0.0019, 0.5004, 0.0879], ["In", 0.2415, 0.7538, 0.0901], ["In", 0.4933, 0.01, 0.089], ["In", 0.7512, 0.2514, 0.0881], ["In", 0.5041, 0.4973, 0.0907], ["In", 0.749, 0.7523, 0.0902], ["P", 0.1343, 0.3813, 0.0426], ["P", 0.3688, 0.1226, 0.0392], ["P", 0.1271, 0.8744, 0.0416], ["P", 0.371, 0.6215, 0.0523], ["P", 0.6275, 0.378, 0.0441], ["P", 0.8785, 0.1336, 0.04], ["P", 0.6231, 0.8824, 0.049], ["P", 0.8724, 0.6285, 0.0469], ["In", 0.9851, 0.2867, 0.9976], ["In", 0.2963, 0.9417, 0.9946], ["In", 0.9886, 0.7518, 0.997], ["In", 0.2972, 0.4822, 0.9985], ["In", 0.4899, 0.2642, 0.9993], ["In", 0.7578, 0.991, 0.0024], ["In", 0.4723, 0.7675, 0.0099], ["In", 0.726, 0.5295, 0.0004], ["Dy", 0.5365, 0.3067, 0.893], ["Al", 0.5678, 0.0616, 0.9221], ["Dy", 0.867, 0.9808, 0.7713], ["Dy", 0.1444, 0.1862, 0.634], ["Al", 0.3077, 0.0631, 0.9008], ["O", 0.6104, 0.1977, 0.5883], ["O", 0.607, 0.6919, 0.7075], ["O", 0.1525, 0.7119, 0.8204], ["O", 0.3953, 0.4395, 0.8861], ["Dy", 0.4865, 0.5374, 0.7061], ["O", 0.4739, 0.7095, 0.5447], ["O", 0.8523, 0.8539, 0.9815], ["O", 0.4251, 0.6419, 0.6555], ["Dy", 0.0278, 0.7455, 0.5144], ["Al", 0.1929, 0.2669, 0.9295], ["O", 0.5914, 0.6582, 0.9807], ["O", 0.3223, 0.8736, 0.8036], ["O", 0.4631, 0.9865, 0.6531], ["Al", 0.9036, 0.8844, 0.8643], ["Al", 0.9115, 0.5146, 0.9426], ["O", 0.4512, 0.4214, 0.9743], ["O", 0.4268, 0.8377, 0.4806], ["Al", 0.902, 0.0459, 0.6808], ["O", 0.8563, 0.7773, 0.6269], ["O", 0.293, 0.4937, 0.7191], ["Dy", 0.1369, 0.9178, 0.6968], ["O", 0.3859, 0.6534, 0.8544], ["Dy", 0.3249, 0.8202, 0.545], ["O", 0.6112, 0.1278, 0.8772], ["Al", 0.7262, 0.1685, 0.6885], ["O", 0.5829, 0.8632, 0.8169], ["Dy", 0.7794, 0.7879, 0.6926], ["Al", 0.251, 0.4486, 0.8964], ["O", 0.0106, 0.8768, 0.5661], ["Dy", 0.2008, 0.2426, 0.8187], ["O", 0.2207, 0.9915, 0.9387], ["O", 0.3567, 0.4869, 0.59], ["O", 0.6495, 0.8685, 0.4955], ["O", 0.9823, 0.4028, 0.7177], ["O", 0.802, 0.246, 0.8605], ["Dy", 0.4654, 0.5053, 0.8224], ["Dy", 0.5124, 0.5963, 0.597], ["Dy", 0.2843, 0.4141, 0.5353], ["Dy", 0.453, 0.835, 0.8613], ["O", 0.9342, 0.8502, 0.8128], ["O", 0.3037, 0.6197, 0.9569], ["Dy", 0.459, 0.3331, 0.6127], ["O", 0.9132, 0.3315, 0.4756], ["Dy", 0.0195, 0.2476, 0.5228], ["O", 0.0954, 0.4162, 0.5463], ["O", 0.641, 0.5806, 0.8187], ["Dy", 0.3073, 0.1111, 0.533], ["O", 0.6542, 0.4538, 0.7224], ["Dy", 0.3944, 0.1302, 0.6944], ["O", 0.8447, 0.1355, 0.7207], ["Al", 0.311, 0.3708, 0.7499], ["O", 0.4911, 0.8801, 0.7431], ["Dy", 0.8286, 0.4973, 0.7412], ["O", 0.2618, 0.8161, 0.8864], ["Al", 0.9719, 0.432, 0.6636], ["O", 0.3194, 0.1952, 0.9247], ["Dy", 0.8015, 0.0086, 0.5215], ["Dy", 0.7179, 0.52, 0.5333], ["O", 0.0252, 0.2877, 0.8193], ["O", 0.2032, 0.9512, 0.5239], ["O", 0.2037, 0.2472, 0.4995], ["O", 0.2829, 0.7737, 0.7001], ["Al", 0.547, 0.758, 0.5022], ["O", 0.2376, 0.0799, 0.8531], ["O", 0.8313, 0.0097, 0.8611], ["O", 0.8929, 0.8544, 0.4792], ["O", 0.9156, 0.9168, 0.7059], ["O", 0.8985, 0.4658, 0.8924], ["O", 0.4417, 0.9922, 0.9044], ["O", 0.4595, 0.1135, 0.498], ["Dy", 0.4885, 0.5771, 0.9265], ["Al", 0.3822, 0.9613, 0.7666], ["O", 0.8712, 0.4085, 0.9781], ["Dy", 0.1344, 0.9277, 0.8143], ["Dy", 0.7537, 0.6115, 0.8715], ["O", 0.9493, 0.5758, 0.5043], ["O", 0.6242, 0.4706, 0.8969], ["Al", 0.1612, 0.6372, 0.9411], ["O", 0.3982, 0.9897, 0.5732], ["Al", 0.0784, 0.999, 0.546], ["O", 0.7767, 0.0703, 0.6504], ["O", 0.7327, 0.2931, 0.6612], ["O", 0.2852, 0.0255, 0.7338], ["O", 0.3268, 0.2473, 0.6487], ["O", 0.7937, 0.608, 0.947], ["O", 0.1128, 0.8331, 0.7557], ["Dy", 0.8143, 0.2778, 0.6001], ["O", 0.0456, 0.9084, 0.8791], ["O", 0.0341, 0.583, 0.962], ["Dy", 0.5608, 0.2549, 0.5251], ["O", 0.8365, 0.6818, 0.7417], ["O", 0.5802, 0.7255, 0.899], ["O", 0.5923, 0.1461, 0.7068], ["O", 0.711, 0.8915, 0.7488], ["O", 0.4269, 0.291, 0.7343], ["Al", 0.7291, 0.7913, 0.5992], ["O", 0.0395, 0.0856, 0.6728], ["O", 0.5823, 0.436, 0.564], ["O", 0.2412, 0.0266, 0.6479], ["O", 0.3842, 0.2699, 0.5565], ["Al", 0.1507, 0.8795, 0.9137], ["O", 0.7023, 0.0824, 0.7962], ["O", 0.9811, 0.31, 0.6327], ["O", 0.8669, 0.1657, 0.554], ["O", 0.5674, 0.4624, 0.6472], ["O", 0.1805, 0.5807, 0.891], ["Dy", 0.9755, 0.2462, 0.7573], ["O", 0.2057, 0.7122, 0.5036], ["Dy", 0.6148, 0.7218, 0.7728], ["O", 0.4476, 0.6183, 0.7675], ["O", 0.1064, 0.5858, 0.7507], ["O", 0.8606, 0.4388, 0.5668], ["Al", 0.6025, 0.9666, 0.7775], ["O", 0.8269, 0.7741, 0.8879], ["O", 0.1152, 0.778, 0.9501], ["Al", 0.9944, 0.7734, 0.6079], ["Dy", 0.9861, 0.6857, 0.7864], ["Al", 0.7365, 0.1132, 0.849], ["Al", 0.1313, 0.4674, 0.7197], ["Dy", 0.9691, 0.2984, 0.8807], ["Al", 0.2421, 0.6884, 0.8601], ["Dy", 0.7548, 0.3968, 0.8272], ["O", 0.1728, 0.3283, 0.8788], ["Dy", 0.6168, 0.0202, 0.6137], ["O", 0.3973, 0.3968, 0.4794], ["O", 0.6618, 0.3829, 0.4893], ["Dy", 0.7128, 0.7864, 0.9415], ["O", 0.2185, 0.4053, 0.9474], ["O", 0.1214, 0.1264, 0.5705], ["O", 0.6237, 0.6392, 0.4803], ["O", 0.1048, 0.5067, 0.6665], ["O", 0.8665, 0.5483, 0.8111], ["O", 0.5574, 0.1922, 0.9489], ["Dy", 0.5786, 0.228, 0.7686], ["O", 0.5735, 0.337, 0.8248], ["O", 0.0326, 0.0727, 0.7817], ["O", 0.6554, 0.9692, 0.9503], ["O", 0.1692, 0.321, 0.7459], ["O", 0.6886, 0.1271, 0.4879], ["Dy", 0.2567, 0.7014, 0.7611], ["O", 0.0513, 0.2346, 0.9414], ["O", 0.3243, 0.3833, 0.803], ["O", 0.0923, 0.786, 0.6469], ["O", 0.3152, 0.8083, 0.6117], ["Dy", 0.2341, 0.662, 0.6504], ["Al", 0.3439, 0.9545, 0.621], ["Dy", 0.4799, 0.8093, 0.6813], ["O", 0.4837, 0.0683, 0.7805], ["O", 0.9958, 0.051, 0.5038], ["Al", 0.6962, 0.4327, 0.6713], ["O", 0.6896, 0.6645, 0.5753], ["O", 0.0179, 0.6505, 0.5754], ["O", 0.833, 0.4959, 0.6681], ["Al", 0.9854, 0.5141, 0.5536], ["O", 0.7989, 0.3252, 0.7717], ["O", 0.6373, 0.8326, 0.6402], ["O", 0.727, 0.9244, 0.5731]]}, "structure_after_r2scan": {"lattice_angstrom": [[11.81, 0.0, 0.0], [0.0, 11.81, 0.0], [0.0, 0.0, 33.021]], "sites_fractional": [["In", 0.9912, 0.9734, 0.4444], ["In", 0.285, 0.2684, 0.4433], ["In", 0.973, 0.471, 0.4481], ["In", 0.287, 0.7477, 0.4481], ["In", 0.5456, 0.9799, 0.4637], ["In", 0.7586, 0.2469, 0.4519], ["In", 0.5325, 0.4702, 0.45], ["In", 0.7505, 0.7586, 0.4482], ["P", 0.1307, 0.381, 0.4046], ["P", 0.389, 0.1147, 0.4055], ["P", 0.1407, 0.8655, 0.4054], ["P", 0.3941, 0.6098, 0.4046], ["P", 0.6378, 0.3577, 0.3971], ["P", 0.8804, 0.1181, 0.4034], ["P", 0.6282, 0.8798, 0.4008], ["P", 0.8699, 0.6197, 0.4045], ["In", 0.0042, 0.2507, 0.3596], ["In", 0.2556, 0.0067, 0.3592], ["In", 0.0014, 0.7469, 0.3597], ["In", 0.2538, 0.5046, 0.3586], ["In", 0.4948, 0.2432, 0.3572], ["In", 0.7524, 0.0033, 0.3571], ["In", 0.5004, 0.7497, 0.3588], ["In", 0.7486, 0.4995, 0.3566], ["P", 0.125, 0.125, 0.3129], ["P", 0.375, 0.375, 0.3129], ["P", 0.125, 0.625, 0.3129], ["P", 0.375, 0.875, 0.3129], ["P", 0.625, 0.125, 0.3129], ["P", 0.875, 0.375, 0.3129], ["P", 0.625, 0.625, 0.3129], ["P", 0.875, 0.875, 0.3129], ["In", 0.0, 0.0, 0.2682], ["In", 0.25, 0.25, 0.2682], ["In", 0.0, 0.5, 0.2682], ["In", 0.25, 0.75, 0.2682], ["In", 0.5, 0.0, 0.2682], ["In", 0.75, 0.25, 0.2682], ["In", 0.5, 0.5, 0.2682], ["In", 0.75, 0.75, 0.2682], ["P", 0.125, 0.375, 0.2235], ["P", 0.375, 0.125, 0.2235], ["P", 0.125, 0.875, 0.2235], ["P", 0.375, 0.625, 0.2235], ["P", 0.625, 0.375, 0.2235], ["P", 0.875, 0.125, 0.2235], ["P", 0.625, 0.875, 0.2235], ["P", 0.875, 0.625, 0.2235], ["In", 0.0, 0.25, 0.1788], ["In", 0.25, 0.0, 0.1788], ["In", 0.0, 0.75, 0.1788], ["In", 0.25, 0.5, 0.1788], ["In", 0.5, 0.25, 0.1788], ["In", 0.75, 0.0, 0.1788], ["In", 0.5, 0.75, 0.1788], ["In", 0.75, 0.5, 0.1788], ["P", 0.125, 0.125, 0.1341], ["P", 0.375, 0.375, 0.1341], ["P", 0.125, 0.625, 0.1341], ["P", 0.375, 0.875, 0.1341], ["P", 0.625, 0.125, 0.1341], ["P", 0.875, 0.375, 0.1341], ["P", 0.625, 0.625, 0.1341], ["P", 0.875, 0.875, 0.1341], ["In", 0.9982, 0.0032, 0.0872], ["In", 0.2434, 0.2536, 0.0883], ["In", 0.0, 0.5019, 0.0882], ["In", 0.2387, 0.7608, 0.0902], ["In", 0.4917, 0.0082, 0.09], ["In", 0.7478, 0.2532, 0.0885], ["In", 0.5047, 0.4941, 0.0912], ["In", 0.7525, 0.75, 0.0904], ["P", 0.1284, 0.3829, 0.0413], ["P", 0.3723, 0.1325, 0.0394], ["P", 0.1175, 0.8774, 0.0392], ["P", 0.3588, 0.6143, 0.0531], ["P", 0.6267, 0.3777, 0.0425], ["P", 0.8719, 0.1335, 0.0396], ["P", 0.6239, 0.8841, 0.0482], ["P", 0.8704, 0.6261, 0.044], ["In", 0.9703, 0.2933, 0.9981], ["In", 0.2363, 0.0174, 0.9953], ["In", 0.9786, 0.747, 0.9932], ["In", 0.2912, 0.4785, 0.9964], ["In", 0.4907, 0.2699, 0.9952], ["In", 0.7558, 0.9927, 0.9989], ["In", 0.5057, 0.727, 0.0217], ["In", 0.7289, 0.5223, 0.9961], ["Dy", 0.5591, 0.301, 0.8868], ["Al", 0.5547, 0.056, 0.9203], ["Dy", 0.8588, 0.9739, 0.7711], ["Dy", 0.1428, 0.1639, 0.6334], ["Al", 0.2908, 0.0529, 0.903], ["O", 0.5965, 0.1737, 0.5868], ["O", 0.5992, 0.6682, 0.7072], ["O", 0.1507, 0.6994, 0.8171], ["O", 0.3967, 0.4197, 0.885], ["Dy", 0.4727, 0.5055, 0.7047], ["O", 0.4648, 0.6793, 0.5413], ["O", 0.848, 0.8561, 0.9777], ["O", 0.4123, 0.6121, 0.6547], ["Dy", 0.0279, 0.7406, 0.5128], ["Al", 0.1756, 0.2585, 0.9321], ["O", 0.5948, 0.6468, 0.9772], ["O", 0.3136, 0.8775, 0.8074], ["O", 0.4495, 0.9665, 0.655], ["Al", 0.8944, 0.881, 0.8598], ["Al", 0.9015, 0.5047, 0.9354], ["O", 0.4499, 0.4284, 0.9734], ["O", 0.4282, 0.8224, 0.4806], ["Al", 0.8956, 0.0286, 0.6811], ["O", 0.8437, 0.7639, 0.6254], ["O", 0.2816, 0.4667, 0.7155], ["Dy", 0.1292, 0.9002, 0.6934], ["O", 0.384, 0.6436, 0.8529], ["Dy", 0.3258, 0.8021, 0.5441], ["O", 0.6, 0.1083, 0.8736], ["Al", 0.7213, 0.1479, 0.6837], ["O", 0.5647, 0.865, 0.8154], ["Dy", 0.7657, 0.7801, 0.6916], ["Al", 0.2509, 0.4284, 0.8942], ["O", 0.9923, 0.8701, 0.5642], ["Dy", 0.1843, 0.2302, 0.8192], ["O", 0.2016, 0.9695, 0.9371], ["O", 0.3566, 0.4625, 0.5878], ["O", 0.65, 0.843, 0.4948], ["O", 0.9744, 0.3922, 0.7159], ["O", 0.7749, 0.2444, 0.864], ["Dy", 0.457, 0.4888, 0.8208], ["Dy", 0.5057, 0.5733, 0.5964], ["Dy", 0.2833, 0.3967, 0.5331], ["Dy", 0.4371, 0.8327, 0.8607], ["O", 0.9279, 0.8388, 0.8094], ["O", 0.2941, 0.6127, 0.9545], ["Dy", 0.4546, 0.3062, 0.6116], ["O", 0.9137, 0.3201, 0.4731], ["Dy", 0.0187, 0.2369, 0.5213], ["O", 0.0948, 0.408, 0.5416], ["O", 0.6294, 0.5769, 0.8146], ["Dy", 0.3041, 0.0927, 0.5324], ["O", 0.6453, 0.415, 0.7201], ["Dy", 0.3993, 0.115, 0.6989], ["O", 0.8368, 0.1264, 0.7184], ["Al", 0.3006, 0.3545, 0.7508], ["O", 0.4362, 0.8153, 0.7424], ["Dy", 0.8182, 0.4901, 0.7369], ["O", 0.2497, 0.7991, 0.8852], ["Al", 0.9645, 0.4154, 0.6615], ["O", 0.2863, 0.1656, 0.939], ["Dy", 0.8028, 0.9932, 0.5233], ["Dy", 0.7114, 0.5034, 0.5313], ["O", 0.0061, 0.2759, 0.8204], ["O", 0.196, 0.9314, 0.5254], ["O", 0.2015, 0.2294, 0.4975], ["O", 0.2631, 0.7517, 0.6945], ["Al", 0.5451, 0.7343, 0.5015], ["O", 0.2274, 0.0777, 0.8557], ["O", 0.8322, 0.0113, 0.8501], ["O", 0.8925, 0.8466, 0.4771], ["O", 0.9061, 0.9032, 0.708], ["O", 0.8876, 0.4502, 0.886], ["O", 0.4264, 0.9863, 0.9056], ["O", 0.4549, 0.0951, 0.4963], ["Dy", 0.4774, 0.5695, 0.9236], ["Al", 0.3697, 0.9362, 0.763], ["O", 0.8528, 0.4006, 0.9713], ["Dy", 0.1261, 0.9156, 0.8118], ["Dy", 0.7249, 0.6216, 0.8684], ["O", 0.9535, 0.5709, 0.5007], ["O", 0.6213, 0.4737, 0.8932], ["Al", 0.1517, 0.6167, 0.9372], ["O", 0.399, 0.9708, 0.5728], ["Al", 0.0729, 0.9879, 0.5462], ["O", 0.767, 0.0377, 0.6511], ["O", 0.7276, 0.269, 0.6548], ["O", 0.2752, 0.0015, 0.7289], ["O", 0.3258, 0.2178, 0.6483], ["O", 0.7931, 0.6078, 0.9413], ["O", 0.112, 0.8222, 0.754], ["Dy", 0.8163, 0.2748, 0.5965], ["O", 0.0348, 0.8995, 0.8763], ["O", 0.0287, 0.5537, 0.9564], ["Dy", 0.5589, 0.2335, 0.525], ["O", 0.8524, 0.6673, 0.7305], ["O", 0.5738, 0.7194, 0.8969], ["O", 0.5871, 0.144, 0.7021], ["O", 0.6891, 0.8839, 0.7473], ["O", 0.4273, 0.2915, 0.7346], ["Al", 0.7166, 0.7743, 0.5975], ["O", 0.0315, 0.0693, 0.6719], ["O", 0.585, 0.414, 0.5639], ["O", 0.2199, 0.9976, 0.6396], ["O", 0.3818, 0.2515, 0.5538], ["Al", 0.1357, 0.859, 0.9111], ["O", 0.6917, 0.087, 0.7932], ["O", 0.9771, 0.2957, 0.6297], ["O", 0.8627, 0.1554, 0.5519], ["O", 0.5584, 0.4385, 0.6459], ["O", 0.181, 0.5606, 0.8873], ["Dy", 0.9674, 0.2362, 0.7567], ["O", 0.2042, 0.7007, 0.5015], ["Dy", 0.5776, 0.7153, 0.7704], ["O", 0.431, 0.5867, 0.7652], ["O", 0.1075, 0.5739, 0.7475], ["O", 0.862, 0.4289, 0.5616], ["Al", 0.6006, 0.97, 0.7792], ["O", 0.8071, 0.7834, 0.8844], ["O", 0.0948, 0.7552, 0.9453], ["Al", 0.9809, 0.7632, 0.6055], ["Dy", 0.9835, 0.6772, 0.7798], ["Al", 0.7257, 0.1097, 0.8461], ["Al", 0.1244, 0.4543, 0.7172], ["Dy", 0.952, 0.2791, 0.8816], ["Al", 0.2374, 0.6727, 0.8573], ["Dy", 0.7622, 0.4025, 0.8266], ["O", 0.1659, 0.3087, 0.8802], ["Dy", 0.6014, 0.9996, 0.6133], ["O", 0.3914, 0.3865, 0.4765], ["O", 0.6575, 0.3616, 0.4884], ["Dy", 0.7061, 0.7848, 0.9401], ["O", 0.2193, 0.3942, 0.946], ["O", 0.1178, 0.1173, 0.5686], ["O", 0.6197, 0.6173, 0.478], ["O", 0.0953, 0.4916, 0.6637], ["O", 0.8597, 0.5449, 0.8026], ["O", 0.5457, 0.1919, 0.9437], ["Dy", 0.6024, 0.2492, 0.7597], ["O", 0.577, 0.3345, 0.8202], ["O", 0.0244, 0.0632, 0.7805], ["O", 0.6474, 0.9681, 0.9484], ["O", 0.1584, 0.3024, 0.747], ["O", 0.6877, 0.1049, 0.4868], ["Dy", 0.255, 0.6905, 0.7574], ["O", 0.0334, 0.2303, 0.9431], ["O", 0.3107, 0.3674, 0.804], ["O", 0.0828, 0.7719, 0.6427], ["O", 0.3213, 0.7858, 0.6106], ["Dy", 0.2188, 0.6425, 0.6466], ["Al", 0.3378, 0.935, 0.62], ["Dy", 0.4611, 0.7797, 0.6776], ["O", 0.4768, 0.0418, 0.7645], ["O", 0.9954, 0.042, 0.503], ["Al", 0.6872, 0.4047, 0.6684], ["O", 0.6806, 0.649, 0.5719], ["O", 0.0121, 0.6432, 0.5723], ["O", 0.8216, 0.4707, 0.6639], ["Al", 0.9855, 0.5068, 0.5495], ["O", 0.7926, 0.3172, 0.7716], ["O", 0.6194, 0.8078, 0.6371], ["O", 0.7137, 0.9085, 0.5721]]}, "definitions": "The barrier for holes is the channel's valence edge less the insulator's, and that for electrons is the insulator's conduction edge less the channel's. By our own rule, the glass's valence edge passes over one filled level for every 20 anions, which in oxides usually puts it 0.2 to 0.7 eV under the highest, and with nitrogen can put it further. Its conduction edge passes over up to as many empty levels that are spread over fewer than ten atoms.", "run_times": ["r²SCAN and HSE06 on the channel's crystal in our DFT code (8 atoms): 28 s on 16 vCPUs (AMD EPYC).", "melt, quench and vibrations of the glass with PET-MAD, 6 runs (105 atoms): 849 to 992 s each on 4 vCPUs (Intel Xeon).", "r²SCAN relaxation of the glass in our DFT code, 6 runs (105 atoms): 105 to 225 s each on 16 vCPUs (AMD EPYC).", "levels of the glass in our DFT code, once with HSE06 and twice with dielectric-dependent PBE0, 6 runs (105 atoms): 198 to 584 s each on 16 vCPUs (AMD EPYC, Intel Xeon).", "melt and quench of the insulator on the channel with PET-MAD, 10 runs (250 atoms): 512 to 3,224 s each on 16 vCPUs (AMD EPYC, Intel Xeon).", "r²SCAN relaxation of the stack in our DFT code, 10 runs (250 atoms): 255 to 796 s each on 16 vCPUs (AMD EPYC, Intel Xeon)."]}